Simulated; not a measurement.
{"formula": "NbCoPd", "space_group": "Cmcm", "property": "orbital make-up of the electronic states", "method": {"name": "r²SCAN, with Löwdin's projections of the states", "program": "our DFT code", "known_error": "In our tests on 61 crystals, our DFT code and VASP agreed within 0.05 eV on a centre and 1 point on a share nine times in ten, but another choice of orbitals often changes a share by 10 to 60% of itself, and typically moves a centre by 0.1 eV, or by 0.3 for an early metal's d and 0.7 for a metal's p."}, "notes": ["Our DFT code projects the states on free atoms' orbitals, made orthogonal by Löwdin's method, and our own script averages over energy, so counts and shares are approximate.", "A shell's centre is the mean energy of the middle 80% of its filled states, over all its element's atoms, and its marks are the means around their 10% and 90% points. Its count includes its share of the bonds, so a formally empty shell has one too.", "Energies are from the Fermi level, and states are counted down to −12 eV, or −17 for Nb 4d. A shell may have gaps between its marks, so its centre is a mean and needn't be a level. Weight in a distant band can pull a mark far out, and the centre too.", "Densities of states are of both spins, and are converged to about 5%, except beside narrow peaks and in dips. Those at the Fermi level are averaged over about 0.1 eV, so beside a steep edge they take in its tail.", "The rest of the states lies in shells that aren't named, such as most elements' outer s, or in no orbital, as between the atoms. Most metals' empty p shells aren't projected on, so their neighbours' counts and shares take in part of that weight.", "The remaining notes are on the crystal's structure and ground state.", "r²SCAN puts the magnetic metals Cr, Fe and Co too low in energy beside many of their compounds, so one that has been made can seem unstable, most of all where that element is among its competing phases.", "r²SCAN can give a metal moments that are too large, or that the real one lacks, and can choose the wrong order."], "structure": {"cell": {"a": 3.031, "b": 13.263, "c": 4.305}, "sites": [["Nb", "4c", 0, 0.095, 0.25], ["Co", "4c", 0, 0.4408, 0.25], ["Pd", "4c", 0, 0.7743, 0.25]], "relaxed_in": "r²SCAN", "starting_structure": "a calculated one from the Alexandria database"}, "values": {"filled_shells": {"Nb 4d": {"electrons_per_atom": 4.3, "centre_eV": -2.74, "lower_mark_eV": -5.1, "upper_mark_eV": -0.7}, "Co 3d": {"electrons_per_atom": 7.7, "centre_eV": -2.42, "lower_mark_eV": -4.1, "upper_mark_eV": -0.9}, "Pd 4d": {"electrons_per_atom": 9.2, "centre_eV": -3.46, "lower_mark_eV": -5.2, "upper_mark_eV": -1.4}}, "states_at_the_fermi_level_per_eV_per_atom": 0.56, "mean_states_per_eV_per_atom_in_ranges_from_the_fermi_level": {"−1.5 to 0 eV": 0.98, "−0.3 to 0 eV": 0.46, "0 to 0.3 eV": 0.6, "0 to 1.5 eV": 0.73}, "shares_at_the_fermi_level_percent": {"Nb 4d": 41, "Co 3d": 31, "Pd 4d": 11, "the rest": 16}, "states_at_the_fermi_level_per_eV_per_atom_of_its_element": {"Nb 4d": 0.69, "Co 3d": 0.53, "Pd 4d": 0.18}}, "ground_state": {"method": "r²SCAN", "program": "our DFT code", "energy_above_hull_meV_per_atom": 26, "magnetic_order": "antiferromagnetic"}, "notes_on_the_results": {"notes": ["Within 1.5 eV of the Fermi level the density of states, per eV and atom and averaged over about 0.1 eV, is highest (1.58) at −1.20 eV. Within 1.5 eV of the Fermi level it is lowest (0.42) at +0.80 eV."]}, "run_times": {"this_property": ["Our DFT code, r²SCAN single point with density of states (6 atoms, 1,152 k-points, 7,260-point k-mesh for the density of states, spin-polarised): 2.1 min on 16 vCPUs (AMD EPYC)."]}}